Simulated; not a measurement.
{"formula": "CaO2", "space_group": "C2/c", "property": "Seebeck coefficient against doping and temperature", "of": {"carriers": "holes"}, "method": {"name": "Boltzmann equation at a constant relaxation time, on r²SCAN's bands with spin–orbit coupling", "program": "The DFT code and BoltzTraP2 26.3.1", "known_error": "In our only tests with gaps over 1 eV in r²SCAN, on three oxides and TiCoSb, whose gaps reach 2.2 eV, it fell short of all 14 measured coefficients, typically by a third."}, "notes": ["BoltzTraP2 interpolated the bands from 713 k-points that symmetry leaves distinct, and misses further points near the edges by about 1 meV.", "Each mass is that of one parabolic band with as many holes and the same conductivity or Seebeck coefficient.", "The values without an axis are for grains of all orientations side by side. In so low a symmetry the axes are the conductivity's principal ones, which are found anew at each doping and temperature.", "While one sign of carrier conducts, the coefficient depends on how the relaxation time changes with energy, and not on its length. The second set of values has scattering in proportion to the density of states, which in doped crystals missed measurements by more, nearly always falling short, and sometimes had the wrong sign.", "Doping only moves the Fermi level in the static crystal's bands, which is crude at 10²¹ per cm³. Phonon drag and polarons are left out, and whether the crystal can be so doped or so heated isn't calculated.", "The remaining notes are on the crystal's structure and ground state.", "The gap in r²SCAN is typically 20 to 30% too narrow, by our tests."], "caution": "Some of these results are doubtful; see the notes after them.", "values": {"net_doping_per_cm3": [1e+18, 1e+19, 1e+20, 1e+21], "seebeck_coefficient_microvolt_per_K": {"300 K": [743, 545, 348, 162], "600 K": [826, 628, 430, 235], "900 K": [871, 672, 474, 278]}, "seebeck_coefficient_with_scattering_by_density_of_states_microvolt_per_K": {"300 K": [686, 488, 292, 112], "600 K": [771, 573, 375, 182], "900 K": [822, 624, 426, 230]}, "seebeck_coefficient_by_axis_microvolt_per_K": {"best conducting": {"300 K": [737, 539, 342, 157], "600 K": [819, 621, 423, 229], "900 K": [863, 665, 467, 270]}, "second": {"300 K": [754, 556, 359, 172], "600 K": [837, 639, 441, 246], "900 K": [883, 685, 486, 290]}, "third": {"300 K": [748, 550, 352, 164], "600 K": [831, 633, 435, 241], "900 K": [876, 677, 479, 283]}}, "conductivity_over_relaxation_time_1e18_per_ohm_m_s": {"300 K": [0.0098, 0.098, 0.97, 9.1], "600 K": [0.0074, 0.074, 0.73, 6.9], "900 K": [0.0056, 0.056, 0.56, 5.4]}, "conductivity_over_relaxation_time_by_axis_1e18_per_ohm_m_s": {"best conducting": {"300 K": [0.018, 0.17, 1.7, 16], "600 K": [0.013, 0.13, 1.2, 12], "900 K": [0.0093, 0.093, 0.92, 8.8]}, "second": {"300 K": [0.0067, 0.067, 0.67, 6.5], "600 K": [0.0055, 0.055, 0.55, 5.3], "900 K": [0.0045, 0.045, 0.45, 4.3]}, "third": {"300 K": [0.0051, 0.051, 0.51, 4.9], "600 K": [0.004, 0.04, 0.4, 3.8], "900 K": [0.0031, 0.031, 0.31, 3.0]}}, "fermi_level_below_the_valence_band_top_eV": {"300 K": [-0.16, -0.1, -0.04, 0.03], "600 K": [-0.38, -0.26, -0.14, -0.02], "900 K": [-0.63, -0.45, -0.27, -0.09]}, "conductivity_mass_in_electron_masses": {"300 K": [2.9, 2.9, 2.9, 3.1], "600 K": [3.8, 3.8, 3.9, 4.1], "900 K": [5.0, 5.0, 5.0, 5.2]}, "seebeck_mass_in_electron_masses": {"300 K": [6.9, 6.9, 6.9, 6.8], "600 K": [6.6, 6.6, 6.6, 6.5], "900 K": [6.2, 6.2, 6.2, 6.1]}, "highest_power_factor_over_relaxation_time_1e10_W_per_m_K2_s": {"300 K": 24, "600 K": 38, "900 K": 42}, "doping_at_that_power_factor_per_cm3": {"300 K": 1e+21, "600 K": 1e+21, "900 K": 1e+21}, "seebeck_coefficient_at_that_power_factor_microvolt_per_K": {"300 K": 162, "600 K": 235, "900 K": 278}, "gap_of_these_bands_eV": 3.7}, "structure": {"cell": {"a": 7.085, "b": 3.557, "c": 6.691, "beta": 118.87}, "sites": [["Ca", "4e", 0, 0.1578, 0.25], ["O", "8f", 0.1662, 0.3433, 0.0197]], "relaxed_in": "r²SCAN", "starting_structure": "a calculated one from the Open Quantum Materials Database"}, "ground_state": {"method": "r²SCAN", "program": "dft", "energy_above_hull_meV_per_atom": 0, "magnetic_order": "none"}, "notes_on_the_results": {"notes": ["The bands have a gap of 3.70 eV, against a gap of 3.71 eV without spin–orbit coupling.", "Within 0.3 eV of their top, the valence bands have maxima at the zone-boundary point k = (0.5, 0.5, −0.5) (2 valleys), at Γ (one valley, 0.01 eV lower) and at the zone-boundary point k = (0.5, 0.5, −0.5) (2 valleys, 0.20 eV lower). Here k is in the reciprocal axes of the conventional cell. Valleys with a barrier of under 15 meV between them count as one.", "The highest power factor is sought among the dopings of 10¹⁷ to 10²¹ per cm³ that give the coefficient the carriers' own sign, and leave the Fermi level within 0.5 eV of the gap. At 300, 600 and 900 K it is still rising at one of those limits."]}, "run_times": {"this_property": ["r²SCAN+SOC single point with band energies, 3 runs (6 atoms, 144 k-points): from 9 s (bands at 182 k-points) to 14 s (bands at 269 k-points) on 16 vCPUs (AMD EPYC), summing to 36 s.", "BoltzTraP2, band interpolation and Boltzmann transport (6 atoms, 6 bands, 713 irreducible k-points): 23 s on 4 vCPUs (AMD EPYC).", "BoltzTraP2, band interpolation and search for valleys (6 atoms, 6 bands, 713 irreducible k-points): 18 s on 4 vCPUs (AMD EPYC).", "Together these used 12 vCPU-minutes."]}}